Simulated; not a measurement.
{"series": "B on In's site in In2O3, at each charge, as a scatterer of heat", "what_changes": "the charge", "about": "These values are gathered from the members' own records, and the series may have further members that aren't given here. A pair of members is compared in the methods that have both. The methods disagree on it if two put it in opposite orders, each by more than any stated margin, and it's otherwise too close to tell if one is within that margin. Signs are counted likewise. A percentage is null where the mean size is within the margin. Agreement between methods doesn't show that they're right.", "quantities": [{"quantity": "the thermal resistivity that 1e20 defects per cm³ add at 300 K, in m K/kW", "methods_and_checks": ["Each value is from VASP's force constants in that method, our T-matrix for one defect, and phono3py's Boltzmann equation, with our own sum over the three lowest branches. HSE06 and PBEsol take part of their force constants from r²SCAN, so the three aren't independent. Scattering by free carriers is left out, and for dopants that give them the measured added resistivity is typically four times r²SCAN's. For other impurities r²SCAN's is typically off by a factor of 1.6, either way. Both missed our pass mark of 1.5. Defects nearly always lower the conductivity, so the tally of signs says little here."], "members": [{"member": "a charge of +3", "note": "It's at 24d (0.2838, 0, 0.25). In r²SCAN the guest has moved 0.8 Å off the site of the In that it replaces, so it isn't a plain substitution.", "r²SCAN": 30.2, "HSE06": 29.1, "PBEsol": 32.7}, {"member": "a charge of +2", "note": "It's at 24d (0.2838, 0, 0.25). In r²SCAN the guest has moved 0.8 Å off the site of the In that it replaces, so it isn't a plain substitution.", "r²SCAN": 31.2, "HSE06": 29.8, "PBEsol": 32.5}, {"member": "a charge of 0", "note": "It's at 24d (0.2838, 0, 0.25). In r²SCAN the guest has moved 1.0 Å off the site of the In that it replaces, so it isn't a plain substitution, and is more like an interstitial beside a vacancy.", "r²SCAN": 37.8, "HSE06": 39.4, "PBEsol": 40.1}], "agreement": {"all methods": {"on_each_member's_sign": {"agree": 3, "disagree": 0}, "on_each_pair's_order": {"agree": 2, "disagree": 1}}, "HSE06 against r²SCAN": {"on_each_member's_sign": {"agree": 3, "disagree": 0}, "on_each_pair's_order": {"agree": 3, "disagree": 0}, "mean_difference": -0.3, "mean_absolute_difference_as_percent_of_the_mean_size": 4.1, "mean_absolute_difference_in_changes_between_members_as_percent_of_their_mean_size": 39.5}, "PBEsol against r²SCAN": {"on_each_member's_sign": {"agree": 3, "disagree": 0}, "on_each_pair's_order": {"agree": 2, "disagree": 1}, "mean_difference": 2.03, "mean_absolute_difference_as_percent_of_the_mean_size": 6.1, "mean_absolute_difference_in_changes_between_members_as_percent_of_their_mean_size": 15.8}}}, {"quantity": "the fall in the conductivity, as a mean over directions, at 300 K with 1e20 defects per cm³, in per cent", "methods_and_checks": ["Each value is from VASP's force constants in that method, our T-matrix for one defect, and phono3py's Boltzmann equation, with our own sum over the three lowest branches. HSE06 and PBEsol take part of their force constants from r²SCAN, so the three aren't independent. Scattering by free carriers is left out, and for dopants that give them the measured added resistivity is typically four times r²SCAN's. For other impurities r²SCAN's is typically off by a factor of 1.6, either way. Both missed our pass mark of 1.5. Defects nearly always lower the conductivity, so the tally of signs says little here."], "members": [{"member": "a charge of +3", "note": "It's at 24d (0.2838, 0, 0.25). In r²SCAN the guest has moved 0.8 Å off the site of the In that it replaces, so it isn't a plain substitution.", "r²SCAN": 28.0, "HSE06": 26.3, "PBEsol": 28.5}, {"member": "a charge of +2", "note": "It's at 24d (0.2838, 0, 0.25). In r²SCAN the guest has moved 0.8 Å off the site of the In that it replaces, so it isn't a plain substitution.", "r²SCAN": 28.7, "HSE06": 26.8, "PBEsol": 28.4}, {"member": "a charge of 0", "note": "It's at 24d (0.2838, 0, 0.25). In r²SCAN the guest has moved 1.0 Å off the site of the In that it replaces, so it isn't a plain substitution, and is more like an interstitial beside a vacancy.", "r²SCAN": 32.8, "HSE06": 32.6, "PBEsol": 32.8}], "agreement": {"margin": 1.0, "all methods": {"on_each_member's_sign": {"agree": 3, "disagree": 0}, "on_each_pair's_order": {"agree": 2, "disagree": 0, "too_close_to_tell": 1}}, "HSE06 against r²SCAN": {"on_each_member's_sign": {"agree": 3, "disagree": 0}, "on_each_pair's_order": {"agree": 2, "disagree": 0, "too_close_to_tell": 1}, "mean_difference": -1.27, "mean_absolute_difference_as_percent_of_the_mean_size": 4.2, "mean_absolute_difference_in_changes_between_members_as_percent_of_their_mean_size": 35.4}, "PBEsol against r²SCAN": {"on_each_member's_sign": {"agree": 3, "disagree": 0}, "on_each_pair's_order": {"agree": 2, "disagree": 0, "too_close_to_tell": 1}, "mean_difference": 0.0667, "mean_absolute_difference_as_percent_of_the_mean_size": 0.9, "mean_absolute_difference_in_changes_between_members_as_percent_of_their_mean_size": 16.7}}}, {"quantity": "the guest's mean stiffness against being moved alone, as a change in per cent from that of the atom that it replaces", "methods_and_checks": ["Each value is from VASP's force constants in that method, our T-matrix for one defect, and phono3py's Boltzmann equation, with our own sum over the three lowest branches. HSE06 and PBEsol take part of their force constants from r²SCAN, so the three aren't independent. Scattering by free carriers is left out, and for dopants that give them the measured added resistivity is typically four times r²SCAN's. For other impurities r²SCAN's is typically off by a factor of 1.6, either way. Both missed our pass mark of 1.5."], "members": [{"member": "a charge of +3", "note": "It's at 24d (0.2838, 0, 0.25). In r²SCAN the guest has moved 0.8 Å off the site of the In that it replaces, so it isn't a plain substitution.", "r²SCAN": 53.0, "HSE06": 61.0, "PBEsol": 61.0}, {"member": "a charge of +2", "note": "It's at 24d (0.2838, 0, 0.25). In r²SCAN the guest has moved 0.8 Å off the site of the In that it replaces, so it isn't a plain substitution.", "r²SCAN": 55.0, "HSE06": 66.0, "PBEsol": 62.0}, {"member": "a charge of 0", "note": "It's at 24d (0.2838, 0, 0.25). In r²SCAN the guest has moved 1.0 Å off the site of the In that it replaces, so it isn't a plain substitution, and is more like an interstitial beside a vacancy.", "r²SCAN": 89.0, "HSE06": 100.0, "PBEsol": 92.0}], "agreement": {"margin": 2.0, "all methods": {"on_each_member's_sign": {"agree": 3, "disagree": 0}, "on_each_pair's_order": {"agree": 2, "disagree": 0, "too_close_to_tell": 1}}, "HSE06 against r²SCAN": {"on_each_member's_sign": {"agree": 3, "disagree": 0}, "on_each_pair's_order": {"agree": 2, "disagree": 0, "too_close_to_tell": 1}, "mean_difference": 10.0, "mean_absolute_difference_as_percent_of_the_mean_size": 15.2, "mean_absolute_difference_in_changes_between_members_as_percent_of_their_mean_size": 8.3}, "PBEsol against r²SCAN": {"on_each_member's_sign": {"agree": 3, "disagree": 0}, "on_each_pair's_order": {"agree": 2, "disagree": 0, "too_close_to_tell": 1}, "mean_difference": 6.0, "mean_absolute_difference_as_percent_of_the_mean_size": 9.1, "mean_absolute_difference_in_changes_between_members_as_percent_of_their_mean_size": 13.9}}}]}